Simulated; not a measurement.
{"formula": "SmDyEr2N4", "space_group": "P2/m", "property": "refractive index and optical absorption", "method": {"name": "r²SCAN by independent particles, moved to HSE06's gap, without excitons, local fields, phonons or spin–orbit coupling", "program": "our DFT code", "known_error": "We have no test with 4f electrons held in the core, and in our tests on 54 other crystals with direct gaps over 1.2 eV, it missed the refractive index measured below the gap by 3% on average."}, "notes": ["The onsets share the error of HSE06's gap. In our tests on six semiconductors with 4f electrons in the core, HSE06's gap was narrower than the measured one, mostly an edge of absorption, by 0.35 eV on average and by up to 0.6.", "The remaining notes are on the crystal's structure and ground state.", "Sm, Dy and Er are calculated as trivalent, with their 4f electrons held in the core, so those moments and levels are left out. Their PAW files are pslibrary's, regenerated with an added f projector that was set by agreement with VASP.", "Sm's empty 4f level may really lie below the conduction band, and narrow the gap."], "caution": "The crystal's structure or ground state is in some doubt; see the notes after the results.", "values": {"refractive_index_at_long_wavelengths": 3.16, "electronic_permittivity": 9.99, "refractive_index_at_589_nm": 2.88, "refractive_index_at_589_nm_by_polarisation": {"nearly perpendicular to the ab plane": 2.88, "at 3° from a": 2.88, "along b": 2.89}, "birefringence_at_long_wavelengths": 0.014, "birefringence_at_589_nm": 0.011, "abbe_number": null, "onset_of_direct_absorption_at_1_per_μm_eV": 1.09, "onset_above_band_gap_eV": 0.28, "onset_of_direct_absorption_at_10_per_μm_eV": 1.27, "direct_absorption_at_589_nm_per_μm": 21, "efficiency_of_an_ideal_solar_cell_0.5_μm_thick_by_direct_absorption_percent": 22.1}, "structure": {"cell": {"a": 5.996, "b": 3.461, "c": 5.998, "beta": 109.46}, "sites": [["Sm", "1a", 0, 0, 0], ["Dy", "1e", 0.5, 0.5, 0], ["Er", "1f", 0, 0.5, 0.5], ["Er", "1g", 0.5, 0, 0.5], ["N", "2m", 0.2514, 0, 0.7447], ["N", "2n", 0.2559, 0.5, 0.2578]], "relaxed_in": "r²SCAN", "starting_structure": "a calculated one from the Alexandria database"}, "ground_state": {"method": "r²SCAN", "program": "our DFT code", "energy_above_hull_meV_per_atom": 17, "magnetic_order_without_4f_moments": "none"}, "notes_on_the_results": {"notes": ["Every transition is moved up by 0.48 eV, which makes the least direct gap 0.81 eV, as in HSE06. That is also its band gap, to within 0.02 eV.", "The transition across r²SCAN's least direct gap, at Γ, is weak: its Kane energy 2|p|²/m is 0.08 eV, as a mean over polarisations. That is summed over the 3 transitions within about 0.03 eV of the lowest. The first transition at that point whose mean Kane energy is 1 eV or more lies 0.38 eV higher.", "The polarisations' onsets lie close together: their spread, from where one reaches 1 per μm to where all do, is 0.04 eV.", "Up to 8 eV, the mean ε₂, smoothed by 0.1 eV, has a peak of 6.6 at 1.5 eV.", "Light of 589 nm lies above the direct gap, so the index there is the real part of a complex one, which we haven't tested and which can change fast with the wavelength. The mean index doesn't rise from 656 nm to 486, where it is 3.01 and 2.70, so it has no Abbe number.", "Sunlight (AM1.5G) offers 54.3 mA/cm² above the band gap of 0.80 eV, of which a film 500 nm thick on a mirror, with no reflection at its front, absorbs 46.4. With only the radiative loss of a perfect absorber with that gap, a film's efficiency would be 22.1%. That is as uncertain as the absorption near the edge.", "The shift exceeds the gap that it corrects, so the strength of the absorption near the edge is uncertain. The 4f electrons of Sm, Dy and Er are held in the core, so every transition from or to them is missing, and the real crystal can absorb light below these onsets.", "The remaining notes are on the crystal's structure and ground state.", "In r²SCAN, a gap as narrow as this crystal's is often half the real one, or less."]}, "run_times": {"this_property": ["Our DFT code, HSE06 single point with band energies (8 atoms, 128 k-points, bands at 1 k-point): 2.4 min on 16 vCPUs (Intel Xeon).", "Our DFT code, r²SCAN single point with independent-particle optics (8 atoms, 250 k-points, 78 bands, k·p interpolation between the k-points): 1.9 min on 4 vCPUs (Intel Xeon).", "Our DFT code, r²SCAN single point with independent-particle optics (8 atoms, 250 k-points, 1 k-point for the optics, 30 empty bands): 41 s on 4 vCPUs (Intel Xeon).", "Together these used 49 vCPU-minutes."]}}